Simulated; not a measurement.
{"formula": "K2Sn3Br8", "space_group": "C2/m", "property": "Bader charges", "method": {"name": "r²SCAN+rVV10, with Bader's analysis of the density", "program": "our DFT code", "known_error": "In our tests on over 100 crystals, our DFT code's and VASP's mean charges of an element differed by 0.01 e in the median, and by about 0.3 e at most, in perchlorates, where our DFT code's match a calculation with all the electrons."}, "notes": ["Sites are numbered by element in the order of the structure's list, and are given only where an element's atoms differ by 0.05 e or more.", "A Bader charge is not an oxidation state: in a salt it's usually smaller, and in an alloy it also counts how the atoms share the space.", "Our own script averages the atoms' charges, and gives any maximum of the density on a bond between two like atoms of a non-metal or metalloid to those atoms.", "The values leave out spin–orbit coupling.", "The remaining notes are on the crystal's structure and ground state.", "The gap of a halide in r²SCAN+rVV10 is typically 25 to 35% too narrow, by our tests."], "structure": {"cell": {"a": 15.934, "b": 8.491, "c": 7.492, "beta": 107.89}, "sites": [["K", "4i", 0.2613, 0, 0.8291], ["Sn", "2a", 0, 0, 0], ["Sn", "4h", 0, 0.255, 0.5], ["Br", "4i", 0.1209, 0, 0.3956], ["Br", "4i", 0.3884, 0, 0.5612], ["Br", "8j", 0.1121, 0.242, 0.8978]], "relaxed_in": "r²SCAN+rVV10", "starting_structure": "a calculated one from the Open Quantum Materials Database"}, "values": {"mean_charges_e": {"K": 0.86, "Sn": 1.19, "Br": -0.66}, "charges_of_unlike_sites_e": {"Br1": -0.66, "Br2": -0.63, "Br3": -0.68}, "mean_basin_volumes_Å3": {"K": 22.2, "Sn": 23.6, "Br": 42.0}}, "ground_state": {"method": "r²SCAN+rVV10", "program": "our DFT code", "energy_above_hull_meV_per_atom": 57, "magnetic_order": "none"}, "notes_on_the_results": {"notes": ["The basins leave out 7% of the cell, where the density is under 0.001 electrons per bohr³."]}, "run_times": {"this_property": ["Our DFT code, r²SCAN+rVV10 single point with Bader charges (13 atoms, 84 k-points): 14 s on 16 vCPUs (Intel Xeon)."]}}